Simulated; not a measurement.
{"material": "amorphous Ge₃₄Se₆₆", "nominal_atomic_percent": {"Ge": 34.0, "Se": 66.0}, "how_its_cells_were_made": "A learned potential (a NEP) cooled 6 melts of about 100 atoms (starting temperature 1200 K) at 0.7 K/ps, under 0.3 GPa, and another, PET-MAD, annealed them. VASP, in r²SCAN+rVV10 without spin, then relaxed each glass's atoms and volume at 0 K. The melts were cooled under a load, which was chosen to bring six trial glasses near their measured densities. So fast a quench leaves more disorder than a real glass has, and the composition may really crystallise or unmix.", "cell": "Number 6 of 6. One cell's values scatter about the glass's.", "atoms_in_the_cell": {"Ge": 34, "Se": 66}, "structure": {"method": "A learned potential's quench, last relaxed in r²SCAN+rVV10 by our DFT code.", "cubic_cell_side_angstrom": 14.518, "positions_angstrom": {"Ge": [[13.64, 2.49, 4.27], [1.73, 13.73, 13.49], [14.3, 11.87, 11.07], [3.5, 0.09, 7.31], [5.78, 8.02, 0.45], [12.21, 0.71, 6.99], [6.11, 0.29, 9.86], [4.68, 4.63, 1.3], [13.28, 5.02, 12.75], [10.82, 5.27, 11.1], [8.82, 7.52, 9.17], [4.95, 3.39, 8.05], [5.77, 11.0, 1.37], [1.76, 2.75, 0.08], [10.08, 2.35, 4.64], [7.67, 6.39, 12.23], [11.7, 14.11, 10.98], [0.48, 13.81, 5.16], [5.74, 11.74, 7.82], [1.57, 9.01, 10.07], [9.14, 12.14, 0.01], [7.42, 3.57, 2.39], [9.67, 8.77, 5.77], [0.64, 5.9, 5.03], [6.47, 6.68, 8.96], [13.51, 9.28, 5.1], [2.03, 10.27, 13.36], [10.88, 9.73, 2.7], [2.28, 5.78, 7.6], [9.83, 5.96, 3.67], [12.6, 9.43, 8.52], [8.57, 14.09, 12.21], [5.19, 8.71, 8.36], [2.09, 11.87, 2.03]], "Se": [[4.28, 12.66, 6.24], [10.53, 10.27, 0.4], [14.25, 10.5, 12.99], [2.96, 5.42, 5.39], [0.95, 5.9, 12.62], [2.61, 3.75, 2.05], [11.74, 1.65, 3.09], [1.45, 11.75, 4.34], [5.59, 6.07, 11.09], [3.21, 1.0, 13.93], [0.58, 7.97, 3.91], [8.82, 4.33, 11.91], [4.28, 12.76, 1.97], [7.45, 13.24, 8.6], [3.35, 12.16, 12.87], [10.62, 6.02, 8.85], [11.32, 7.39, 2.45], [4.39, 2.01, 6.21], [12.79, 3.97, 0.3], [2.08, 3.83, 12.54], [12.55, 3.67, 10.93], [3.79, 14.49, 9.66], [14.37, 10.33, 6.99], [2.8, 8.2, 8.0], [9.45, 4.58, 1.79], [5.92, 9.78, 6.38], [10.52, 4.54, 5.44], [8.14, 7.19, 4.84], [5.06, 10.57, 9.79], [5.86, 8.98, 2.62], [14.46, 5.94, 7.31], [1.17, 14.29, 7.38], [14.03, 1.97, 0.29], [6.29, 0.2, 12.24], [1.57, 11.32, 9.6], [5.7, 10.02, 13.71], [7.9, 1.78, 3.85], [12.15, 11.58, 10.18], [0.3, 14.17, 11.65], [6.1, 5.25, 7.09], [5.86, 5.13, 3.3], [13.95, 4.67, 3.42], [9.52, 0.58, 10.33], [12.96, 10.69, 3.23], [2.98, 8.56, 11.96], [12.68, 13.43, 5.51], [9.83, 14.43, 14.22], [7.74, 6.78, 0.04], [2.13, 9.63, 1.14], [3.96, 6.53, 0.07], [6.2, 3.01, 0.42], [14.02, 8.02, 10.09], [3.01, 4.23, 9.22], [9.38, 10.62, 4.34], [9.89, 1.07, 6.65], [6.71, 2.53, 9.35], [12.96, 0.68, 9.2], [11.7, 6.79, 12.7], [7.56, 12.52, 1.72], [13.39, 2.71, 6.58], [8.8, 8.3, 11.39], [11.83, 7.77, 5.97], [8.54, 11.72, 12.28], [1.0, 1.11, 3.74], [9.13, 9.55, 7.97], [0.49, 13.23, 0.92]]}}, "density": {"method": "The volume that VASP's r²SCAN+rVV10 gave after the learned potential's quench.", "known_error": "It was about 4% under the measured density in 32 chalcogenide glasses and films.", "g_per_cm3": 4.17}, "thermal_conductivity": {"method": "Calculated by the harmonic theory of Allen and Feldman, in r²SCAN+rVV10 without spin, by our plane-wave PAW DFT code. That relaxed the cell's atoms again at its volume, to 0.003 eV/Å, and found its force constants by perturbation theory, at 300 eV and Γ. They were interpolated to 4×4×4 wavevectors, with the long-ranged forces of the Born charges. A mode's diffusivity sums its couplings to the others by the heat flux, and we gave that sum's delta function a Gaussian's standard deviation of 0.41 meV, which is four spacings of the lower half of the modes. The modes have Bose–Einstein statistics, and the structure is frozen at every temperature. Anharmonicity, the long free paths of sound waves, any electrons' heat and a film's interfaces are left out.", "known_error": "It usually reads low, and it failed its check on changes. For about 35 chalcogenide glasses and films at room temperature, it gave a median of about 0.75 of the measured value, and 0.6 to 1.15 for eight in ten. Most bulk selenides read about 0.7, as did Ge₂Sb₂Te₅, the best-measured film, while one laboratory's films and two Te-rich glasses mostly read high. It followed the changes among bulk Ge–Ga–Se glasses, but among like tellurides it did worse than assuming none. Other temperatures are unchecked, and many such glasses soften or crystallise below 600 K.", "at_300_k_w_per_m_k": 0.172, "along_x_y_and_z_at_300_k_w_per_m_k": [0.185, 0.171, 0.159], "by_temperature_w_per_m_k": {"100 K": 0.148, "150 K": 0.16, "200 K": 0.166, "250 K": 0.17, "300 K": 0.172, "400 K": 0.174, "500 K": 0.175, "600 K": 0.175}}, "dielectric_response": {"method": "Perturbation theory in r²SCAN+rVV10 by our DFT code, on one shifted k-point, with the ions' part from the harmonic modes at Γ. One soft mode can dominate that part in a cell.", "known_error": "These weren't checked against measurements, and defect levels in a quenched cell's gap can inflate them. In 99 chalcogenide cells the electronic constant was a median 6% above that of a method in VASP, and the static one 9%.", "electronic_dielectric_constant": 6.26, "static_dielectric_constant": 8.77, "mean_born_charges_e": {"Ge": 2.38, "Se": -1.23}}, "run_times": ["r²SCAN+rVV10 relaxation, perturbation theory with a field and Allen–Feldman sums in our DFT code (100 atoms): 1,033 s on 16 vCPUs (AMD EPYC)."]}